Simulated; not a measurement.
{"formula": "SrZn2WN4", "space_group": "I-42m", "property": "spin–orbit splittings at the band edges", "method": {"name": "r²SCAN with spin–orbit coupling", "program": "dft", "known_error": "In our tests on 11 semiconductors with no atom heavier than tellurium, r²SCAN's split-off energies were typically 5% under the measured ones (in Carrier and Wei, arXiv:cond-mat/0403409), while its gaps are usually too narrow, and its spin splittings have had only one test against measurement (Sakano et al., arXiv:1205.3005)."}, "notes": ["The bands, and so the gap, were made self-consistent with spin–orbit coupling, with no atom moved.", "Coordinates of k are in the reciprocal axes of the conventional cell.", "The remaining notes are on the crystal's structure and ground state.", "The gap in r²SCAN is typically 20 to 30% too narrow, by our tests."], "values": {"r²SCAN_gap_without_the_coupling_eV": 2.1, "r²SCAN_gap_with_the_coupling_eV": 2.1, "valence_top_at": "zone-boundary point k = (0.5, 0.5, 0)", "conduction_bottom_at": "zone-boundary point k = (0, 0, 1)", "valence_spin_splitting_meV": 0, "valence_spin_splitting_coefficient_α_eV_Å": 0.06, "conduction_spin_splitting_meV": 0, "conduction_spin_splitting_coefficient_α_eV_Å": "under 0.05"}, "structure": {"cell": {"a": 5.345, "c": 7.589}, "sites": [["Sr", "2a", 0, 0, 0], ["Zn", "4d", 0, 0.5, 0.25], ["W", "2b", 0, 0, 0.5], ["N", "8i", 0.1998, 0.1998, 0.3548]], "relaxed_in": "r²SCAN", "starting_structure": "a calculated one from the Alexandria database"}, "ground_state": {"method": "r²SCAN", "program": "dft", "energy_above_hull_meV_per_atom": 65, "magnetic_order": "none"}, "notes_on_the_results": {"notes": ["Without the coupling, neither edge is a threefold level that lies clear of the other bands, so no split-off energy is given.", "Spins at the valence edge: the band's two branches lie within 1 meV of each other. Near the zone-boundary point k = (0.5, 0.5, 0) they part by 2αk, with a linear coefficient α of 0.06 eV Å along [1 1 0] and next to nothing across it. The spins keep mostly to one axis, along [1 −1 0]. Their component along it makes up 92% of their squared length, with each direction of k weighted by its splitting squared. The points that are equivalent to it, or nearly, have other axes, and over them all the share is 50%. Rashba's pattern makes up 23% of the spins' squared length, with the same weights.", "Spins at the conduction edge: the band's two branches lie within 1 meV of each other. Near the zone-boundary point k = (0, 0, 1) they have no splitting that is linear in k, or one with a coefficient under 0.05 eV Å."]}, "run_times": {"this_property": ["r²SCAN+SOC single point with band energies (8 atoms, 75 k-points, with a search for the band edges over many further k-points): 12 s on 16 vCPUs (AMD EPYC)."]}}